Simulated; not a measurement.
{"formula": "CuTe2", "space_group": "Pa-3", "property": "vacancy", "of": {"defect": "Cu vacancy", "charge": 0}, "method": {"name": "r²SCAN supercell, relaxed in a fixed cell", "program": "dft", "known_error": "In 25 pure metals the vacancy's energy was 0.3 eV from the measured one on average and up to 1.1 eV off; no alloy or metallic compound was checked, and of magnetic compounds only two oxides, whose O vacancies were 0.3 and 0.9 eV too high."}, "notes": ["It is in a supercell of 48 atoms that repeats every 11.5 Å.", "In the compound the chemical potential of Cu is at most its element's, and wherever it is lower, the vacancy costs less by as much.", "The values leave out spin–orbit coupling.", "The remaining notes are on the crystal's structure and ground state.", "A real form can lie above another if it is made at high pressure or temperature. DFT can also misrank two forms, as r²SCAN puts rutile above anatase, and hcp Co above bcc."], "caution": "The crystal's structure or ground state is in some doubt; see the notes after the results.", "values": {"formation_energy_with_its_atom_put_in_its_element_eV": 0.57, "the_same_with_no_atom_moved_eV": 0.64, "element_as": "fcc Cu (space group Fm-3m)", "change_of_net_moment_muB": 0.0}, "structure": {"cell": {"a": 6.638}, "sites": [["Cu", "4a", 0, 0, 0], ["Te", "8c", 0.3792, 0.3792, 0.3792]], "relaxed_in": "r²SCAN", "starting_structure": "a calculated one from the Materials Project"}, "ground_state": {"method": "r²SCAN", "program": "dft", "energy_above_hull_meV_per_atom": 56, "magnetic_order": "none"}, "notes_on_the_results": {"notes": ["Relaxing moves the nearest atoms: 6 Te by 0.05 Å outwards.", "A learned potential (PET-OMat) gave DFT its first guess, and found no other low minimum by pushing the atoms around this vacancy.", "The remaining notes are on the crystal's structure and ground state.", "Another structure of this formula, one built by analogy with a form of AuTe₂, in space group P2/c, lies 20 meV per atom below the crystal."]}, "run_times": {"this_property": ["The learned potential PET-OMat, relaxations of a supercell with a vacancy (47 atoms, 1 defect position): 33 s on 16 vCPUs (AMD EPYC).", "r²SCAN relaxation in a fixed cell, 2 runs (3×3×3 k-mesh): 41 s (48 atoms, 4 steps) and 57 s (47 atoms, 5 steps) on 16 vCPUs (Intel Xeon).", "r²SCAN single point, 4 runs (47 atoms): from 23 s (3×3×3 k-mesh) to 94 s (3×3×3 k-mesh, spin-polarised) on 16 vCPUs (Intel Xeon), summing to 4.1 min.", "r²SCAN single point, 2 runs (12 atoms): 11 s (108 k-points) and 27 s (500 k-points) on 4 vCPUs (Intel Xeon).", "Together these used 1.7 vCPU-hours.", "Its runs, timed or not, include those on the perfect crystal, but not any shared ones behind its element's energy."]}}